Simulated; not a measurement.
{"material": "amorphous Cu₃₄Zr₂₃P₂₂Fe₂₁", "nominal_atomic_percent": {"Cu": 34.0, "Fe": 21.0, "P": 22.0, "Zr": 23.0}, "how_its_cells_were_made": "The learned potential PET-OMat-S 1.0 cooled 6 melts of about 100 atoms (starting temperature 1900 to 2100 K) at 20 to 23 K/ps, with its pressure corrected to DFT's, to 45% of their starting temperature, and then to 300 K in a few ps. VASP, in r²SCAN at one k-point, with collinear spin from a ferromagnetic start, then relaxed each glass's atoms and volume at 0 K. So fast a quench leaves more disorder than a real glass has, and the composition may really crystallise or unmix.", "cell": "Number 2 of 6. One cell's values scatter about the glass's.", "atoms_in_the_cell": {"Cu": 34, "Fe": 21, "P": 22, "Zr": 23}, "structure": {"method": "A learned potential's quench, relaxed in r²SCAN by VASP.", "cubic_cell_side_angstrom": 11.328, "positions_angstrom": {"Cu": [[9.01, 2.65, 3.78], [3.97, 10.02, 0.87], [0.49, 3.62, 8.36], [8.09, 10.75, 9.5], [2.35, 0.02, 10.5], [5.16, 8.17, 9.49], [0.36, 0.28, 0.54], [1.66, 9.98, 8.57], [7.38, 5.52, 7.25], [0.09, 8.0, 8.95], [10.8, 10.47, 9.6], [7.47, 0.46, 4.85], [6.17, 5.86, 1.95], [10.09, 8.9, 7.05], [7.83, 2.43, 6.33], [8.43, 5.17, 3.47], [1.77, 5.67, 5.61], [1.36, 1.1, 8.41], [5.66, 3.9, 6.73], [0.31, 1.94, 6.42], [0.88, 6.06, 7.72], [7.8, 7.53, 2.86], [5.31, 2.53, 10.95], [10.2, 4.19, 2.08], [10.96, 6.92, 5.59], [8.51, 10.74, 7.0], [9.72, 1.01, 5.47], [0.25, 10.68, 5.16], [6.77, 3.42, 4.44], [0.71, 2.28, 10.4], [5.97, 10.34, 6.31], [3.23, 2.04, 9.65], [9.16, 8.57, 9.45], [5.37, 0.75, 1.22]], "Fe": [[2.28, 0.64, 5.6], [3.6, 0.24, 7.58], [4.09, 9.2, 7.66], [8.48, 6.02, 9.8], [8.54, 5.62, 0.86], [9.72, 6.54, 7.73], [4.66, 8.32, 5.5], [3.96, 4.33, 4.98], [2.47, 7.54, 9.0], [8.53, 6.94, 5.54], [6.75, 0.82, 7.79], [1.02, 3.52, 4.93], [4.63, 3.07, 2.93], [4.61, 4.29, 9.34], [6.42, 4.91, 10.99], [7.64, 1.42, 11.07], [0.07, 10.11, 2.67], [9.76, 1.8, 1.42], [3.57, 0.38, 3.2], [7.78, 0.51, 2.14], [9.31, 3.45, 10.99]], "P": [[4.6, 4.27, 1.04], [2.88, 2.5, 4.2], [9.68, 0.3, 3.21], [2.01, 10.84, 1.83], [0.6, 3.16, 1.12], [6.08, 1.41, 3.27], [11.17, 11.04, 7.3], [9.73, 4.39, 8.81], [6.18, 6.2, 9.23], [3.51, 6.58, 4.68], [2.43, 5.14, 9.19], [4.96, 2.19, 8.22], [6.82, 8.43, 5.03], [5.09, 7.91, 1.82], [3.8, 10.33, 5.07], [9.78, 7.45, 11.29], [3.36, 9.31, 10.03], [6.92, 10.54, 0.43], [0.4, 8.6, 4.27], [11.16, 5.13, 4.02], [9.85, 0.93, 10.69], [1.61, 6.79, 1.32]], "Zr": [[0.2, 5.49, 10.75], [3.78, 6.53, 11.26], [7.22, 3.28, 1.65], [5.87, 9.99, 3.19], [2.93, 1.99, 1.05], [1.05, 8.9, 0.04], [5.31, 11.17, 9.8], [4.95, 1.52, 5.55], [9.74, 4.28, 6.11], [1.96, 8.57, 6.31], [10.6, 7.12, 2.48], [9.11, 9.44, 4.43], [4.19, 6.3, 7.39], [7.01, 7.92, 0.03], [2.79, 3.26, 7.06], [7.22, 8.21, 7.65], [9.71, 1.71, 8.34], [2.77, 8.51, 3.0], [2.2, 4.76, 2.74], [6.09, 5.94, 4.77], [0.62, 1.51, 3.3], [7.21, 3.33, 9.02], [9.4, 9.99, 0.93]]}}, "density": {"method": "The volume that VASP's r²SCAN gave after the learned potential's quench.", "known_error": "Against 31 measured amorphous metals it was 3% high on average, and its root-mean-square error in a change was 9%.", "g_per_cm3": 6.98}}